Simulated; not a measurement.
{"formula": "SrCaIrGa", "space_group": "R3m", "property": "orbital make-up of the electronic states", "method": {"name": "r²SCAN+rVV10, with Löwdin's projections of the states", "program": "our DFT code", "known_error": "In our tests on 61 crystals, our DFT code and VASP agreed within 0.05 eV on a centre and 1 point on a share nine times in ten, but another choice of orbitals often changes a share by 10 to 60% of itself, and typically moves a centre by 0.1 eV, or by 0.3 for an early metal's d and 0.7 for a metal's p."}, "notes": ["Our DFT code projects the states on free atoms' orbitals, made orthogonal by Löwdin's method, and our own script averages over energy, so counts and shares are approximate.", "A shell's centre is the mean energy of the middle 80% of its filled states, over all its element's atoms, and its marks are the means around their 10% and 90% points. Its count includes its share of the bonds, so a formally empty shell has one too.", "Energies are from the Fermi level, and states are counted down to −12 eV, or −17 for Ga 4s and Ga 4p. A shell may have gaps between its marks, so its centre is a mean and needn't be a level. Weight in a distant band can pull a mark far out, and the centre too.", "Densities of states are of both spins, and are converged to about 5%, except beside narrow peaks and in dips. Those at the Fermi level are averaged over about 0.1 eV, so beside a steep edge they take in its tail.", "The rest of the states lies in shells that aren't named, such as most elements' outer s, or in no orbital, as between the atoms. Most metals' empty p shells aren't projected on, so their neighbours' counts and shares take in part of that weight.", "The empty d shells of Sr and Ca are projected on for the shares, and not for the counts.", "The d shells of Sr and Ca are wide enough to take in part of the neighbours' states, so their weight at the Fermi level can be too high.", "These states are calculated without spin–orbit coupling, which would split Ir 5d."], "structure": {"cell": {"a": 4.262, "c": 23.01}, "sites": [["Sr", "3a", 0, 0, 0], ["Ca", "3a", 0, 0, 0.1719], ["Ir", "3a", 0, 0, 0.4244], ["Ga", "3a", 0, 0, 0.7586]], "relaxed_in": "r²SCAN+rVV10", "starting_structure": "a calculated one from the Alexandria database"}, "values": {"filled_shells": {"Ir 5d": {"electrons_per_atom": 8.4, "centre_eV": -2.46, "lower_mark_eV": -3.8, "upper_mark_eV": -1.4}, "Ga 4s": {"electrons_per_atom": 1.5, "centre_eV": -6.9, "lower_mark_eV": -8.2, "upper_mark_eV": -2.3}, "Ga 4p": {"electrons_per_atom": 2.5, "centre_eV": -3.01, "lower_mark_eV": -4.2, "upper_mark_eV": -0.6}}, "states_at_the_fermi_level_per_eV_per_atom": 0.64, "mean_states_per_eV_per_atom_in_ranges_from_the_fermi_level": {"−1.5 to 0 eV": 0.44, "−0.3 to 0 eV": 0.5, "0 to 0.3 eV": 0.84, "0 to 1.5 eV": 0.79}, "shares_at_the_fermi_level_percent": {"Sr 4d": 22, "Ga 4p": 22, "Ir 5d": 17, "Ca 3d": 14, "Ga 4s": 3, "the rest": 23}, "states_at_the_fermi_level_per_eV_per_atom_of_its_element": {"Sr 4d": 0.56, "Ca 3d": 0.35, "Ir 5d": 0.43, "Ga 4s": 0.073, "Ga 4p": 0.56}}, "ground_state": {"method": "r²SCAN+rVV10", "program": "our DFT code", "energy_above_hull_meV_per_atom": 43, "magnetic_order": "none"}, "notes_on_the_results": {"notes": ["Within 1.5 eV of the Fermi level the density of states, per eV and atom and averaged over about 0.1 eV, is highest (0.99) at +0.90 eV. Within 1.5 eV of the Fermi level it is lowest (0.15) at −1.05 eV."]}, "run_times": {"this_property": ["Our DFT code, r²SCAN+rVV10 single point with density of states, 2 runs (4 atoms, 10×10×10 k-mesh, 18×18×18 k-mesh for the density of states): 28 to 30 s each on 16 vCPUs (AMD EPYC).", "Of these, the runs added for the analysis of the shells (methods run: r²SCAN+rVV10) used 7.5 vCPU-minutes.", "Of these, the runs added for the analysis of the Fermi level (methods run: r²SCAN+rVV10) used 8.0 vCPU-minutes.", "A calculation may also rest on runs that weren't added for it."]}}